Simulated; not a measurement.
{"formula": "La2PdAg2", "space_group": "Amm2", "property": "optical response and colour of a metal", "method": {"name": "r²SCAN", "program": "dft", "known_error": "In our tests on 21 metals, its reflectance near 633 nm missed the measured one by 4 percentage points in the median, but by 19 to 28 in copper, TiN and AuAl₂, and in an earlier test by 38 in VN."}, "notes": ["The spectrum is that of independent particles, without local fields or spin–orbit coupling. The free electrons' damping isn't calculated, but taken as 0.1 eV. The transitions between bands are smeared by 0.1 eV, and their lifetimes, which would smooth peaks and dips, are left out.", "A reflectance is a flat surface's at normal incidence, and the colour is that of its mirror reflection in daylight. They and ε are means over polarisations. The film is free-standing and has that mean ε, and the sunlight is AM1.5G. The sphere is far smaller than the wavelength, and a value for a range is a mean over photon energy. The dip is the lowest clear local minimum from 390 to 750 nm, and its place is only rough.", "r²SCAN puts the filled d bands of Ag too high, so any transitions from them begin too low, in a true metal by some tenths of an eV. r²SCAN misplaces the f levels of La, so the transitions from or to them are unreliable.", "The lowest plasmon is taken as the first energy at which ε₁ rises through zero with an ε₂ under 2, or under 5 if that zero is sharp. The strongest peak of energy loss can lie far higher. Over 8 eV ε₁ often grazes zero, so the plasmon can be many eV wide, and another zero could have counted. Its energy hasn't been tested against measurement."], "structure": {"cell": {"a": 3.925, "b": 4.25, "c": 15.155}, "sites": [["La", "2a", 0, 0, 0], ["La", "2a", 0, 0, 0.2484], ["Pd", "2b", 0.5, 0, 0.4393], ["Ag", "2b", 0.5, 0, 0.6283], ["Ag", "2b", 0.5, 0, 0.8223]], "relaxed_in": "r²SCAN", "starting_structure": "a calculated one from the Alexandria database"}, "values": {"unscreened_plasma_energy_of_free_electrons_eV": 3.5, "least_unscreened_plasma_energy_over_polarisations_eV": 3.03, "polarisation_of_plasmon_and_onset": "along b", "lowest_plasmon_eV": 10.62, "interband_onset_eV": null, "reflectance_percent": {"450 nm": 39, "550 nm": 45, "633 nm": 54, "650 nm": 55}, "permittivity_at_633_nm": {"ε1": -4.4, "ε2": 11}, "dip_in_reflectance": {"wavelength_nm": 450, "reflectance_percent": 39}, "interband_ε2": {"0.5 eV": 71, "0.75 eV": 45, "1 eV": 35, "1.25 eV": 24, "1.5 eV": 16, "2 eV": 10, "3 eV": 11, "5 eV": 5.8}, "plasmonic_quality_−ε1/ε2_at_633_nm": 0.41, "colour_CIELAB": {"L*": 74, "a*": 5, "b*": 7, "C*": 9}, "sunlight_absorbed_by_an_opaque_piece_percent": 42, "daylight_through_a_10_nm_film_percent": 42, "width_of_hyperbolic_range_eV": 0.0, "absorption_of_a_small_sphere_in_water_um2_per_um3": {"400 to 700 nm": 24, "700 to 1350 nm": 6.6}, "mean_interband_ε2_from_800_to_2500_nm": 35}, "ground_state": {"method": "r²SCAN", "program": "dft", "energy_above_hull_meV_per_atom": 53, "magnetic_order": "none"}, "notes_on_the_results": {"notes": ["The free electrons' plasma energy is 3.50 eV (3.5 along a, 3.9 along b and 3.0 along c). The plasmon is given for light polarised along b, where the crystal conducts best. That polarisation's ε₁ first rises through zero at 2.52 eV, but with an ε₂ of 9.0 that is too damped to count as a plasmon. The lowest zero that is sharp, or has little loss, is the plasmon at 10.62 eV.", "For light polarised along b, the ε₂ of the transitions between bands is already over 1 at 0.3 eV, the lowest energy that is looked at, so no onset is given. A clear window, in which it stays under 1 just above the plasmon, is looked for only where the plasmon lies under 5 eV.", "At 633 nm, by axis, ε is −1.4 + 11i along a, −6.4 + 12i along b and −5.3 + 9.7i along c. Depending on the polarisation, it reflects 46% along a, 59% along b and 56% along c, a contrast of 13 points.", "The absorption of a small sphere of it in water has no strong, clear peak between 0.5 and 5 eV, but rises to 70 μm² per μm³ by 5 eV. The sphere's plasmon needs ε₁ near −3.5 and a small ε₂.", "From 5.02 eV to 6.10 eV, ε₁ is negative for one polarisation and positive for another, and that is the widest of several such stretches. But to count as hyperbolic it has to be larger in size than ε₂ in both, and no such range is 0.05 eV wide. Within that stretch it comes nearest at 5.96 eV, where ε is −2.1 + 5.4i along a, −2.2 + 5.6i along b and 0.90 + 5.4i along c."]}, "run_times": {"this_property": ["r²SCAN single point with independent-particle optics (5 atoms, 448 k-points, 112-point k-mesh for the optics, 106 bands, k·p interpolation between the k-points): 95 s on 4 vCPUs (AMD EPYC)."]}}